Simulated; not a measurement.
{"formula": "In5SnSb3Te", "space_group": "P1", "property": "band gap under pressure", "method": {"name": "r²SCAN+rVV10, from cells of slightly less and more volume with the shape and atoms relaxed, at 0 K", "program": "dft", "known_error": "In our tests of r²SCAN on nine mostly stiff crystals without moments, the gap's dE/d ln V was on average 1.0 eV from the measured one and its dE/dP 7 meV per GPa, though a soft crystal's error per GPa can be many times that."}, "notes": ["The remaining notes are on the crystal's structure and ground state.", "Without spin–orbit coupling, a narrow gap in r²SCAN+rVV10 of a compound of Sb, Te, Hg or Tl can be too wide as well as too narrow."], "caution": "Some of these results are doubtful; see the notes after them.", "values": {"gap_slope_with_pressure_meV_per_GPa": null, "gap_slope_with_log_volume_eV": null, "least_direct_gap_slope_with_log_volume_eV": null, "hydrostatic_bulk_modulus_GPa": 42.5}, "structure": {"cell": {"a": 6.549, "b": 8.034, "c": 8.018, "alpha": 80.25, "beta": 65.87, "gamma": 65.92}, "sites": [["In", "1a", 0, 0, 0], ["In", "1a", 0.1793, 0.4049, 0.201], ["In", "1a", 0.3926, 0.8074, 0.385], ["In", "1a", 0.602, 0.1951, 0.5753], ["In", "1a", 0.7985, 0.6152, 0.7836], ["Sn", "1a", 0.0499, 0.1037, 0.2897], ["Sb", "1a", 0.2497, 0.5044, 0.49], ["Sb", "1a", 0.4368, 0.9037, 0.6896], ["Sb", "1a", 0.8453, 0.704, 0.0877], ["Te", "1a", 0.642, 0.3072, 0.8876]], "relaxed_in": "r²SCAN+rVV10", "starting_structure": "a calculated one from the Materials Project"}, "ground_state": {"method": "r²SCAN+rVV10", "program": "dft", "energy_above_hull_meV_per_atom": 10, "band_gap_eV": 0.08, "band_gap_with_spin_orbit_eV": 0.0, "magnetic_order": "none"}, "notes_on_the_results": {"notes": ["With 1% less and more volume (steps of 0.01 in ln V), and the shape and atoms relaxed, the pressure changes by +0.44 and −0.41 GPa, which is a bulk modulus of 42.5 GPa. Each 1% of volume changes a by 0.33%, b by 0.33% and c by 0.34%, and the angles too.", "The r²SCAN+rVV10 gap falls under 0.05 eV, which counts as none, when stretched, so no slope is given. From the squeezed cell to the stretched one, the conduction bands begin 0.138, 0.083 and 0.029 eV above the top of the valence bands.", "Spin–orbit coupling closes the gap in r²SCAN+rVV10, so these values, which leave it out, may be far off."]}, "run_times": {"this_property": ["r²SCAN+rVV10 relaxation in a fixed cell, 9 runs (10 atoms, 288 k-points): from 52 s (1 step) to 6.3 min (5 steps) on 16 vCPUs, summing to 30 min.", "r²SCAN+rVV10 single point with band energies, 2 runs (10 atoms): 44 s (80 k-points, bands at 245 k-points) and 58 s (150 k-points, bands at 324 k-points) on 16 vCPUs (AMD EPYC).", "Together these used 8.3 vCPU-hours."]}}